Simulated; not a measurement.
{"material": "amorphous Mg₀.₇La₀.₃O₁.₁₅ on GaN", "family": "amorphous insulators on GaN and silicon carbide", "design": {"channel": "GaN", "host": "Mg", "guest": "La", "share": 0.3, "nitrogen": 0}, "what": "one periodic stack of amorphous Mg₀.₇La₀.₃O₁.₁₅ and GaN(0001), with two interfaces", "formula": "Ga120La16Mg38H18N120O71", "method": "Quenched from the melt with the learned potential PET-MAD, and partly relaxed in r²SCAN with the channel's inner planes held. The barriers use this stack's line-up, HSE06 edges for the channel, and dielectric-dependent PBE0 edges for the vibrating glass. The channel is two mirrored halves, whose backs are capped with hydrogen and face each other across a gap.", "check_against_measurements": {"summary": "Barriers for holes were compared with 18 photoemission values from three groups, mostly of simple oxides on GaN. A change of insulator within one group's values was 0.63 eV off, against 1.03 eV for predicting no change, but among the metal oxides alone it was hardly better than predicting no change. Barriers for electrons failed the same check (1.6 eV off, no better than no change), and oxynitrides, the interface's own dipole and the other properties are unchecked.", "properties": {"barrier for holes": {"bar": "missed, with an error in a change of 0.63 eV, where 0.5 was allowed and predicting no change gives 1.03", "least_change_taken_as_resolved": "0.65 eV"}}, "failed": {"barrier for electrons": "an error in a change of 1.63 eV, against a bar of 0.50 and 1.60 for predicting no change"}}, "known_limit": "Against 12 measured cases on GaN and SiC, ten of this method's conduction edges were within about 0.8 eV, as often high as low. MgO's was about 3 eV too low, and that of an oxide of Al and Ti 1.5 eV too high. So a change in the barrier for electrons between insulators was no better than predicting none.", "caveats": ["By our own rule, a cell is partly crystallised if its cations' strongest Bragg peak is over half a perfect crystal's. Glassy ones have 0.15 to 0.4 of it, and some lie between.", "The hybrid's gaps of these glasses can miss those of real films by about 2 eV either way. Silica's is 9.9 eV against a measured 8.9 (Afanas'ev and Stesmans, 2000), and MgO's barriers on GaN are 2.3 eV for holes and 0.1 for electrons, against a measured 1.2 and 2.8 (Supardan and colleagues, 2019)."], "why_null": "On GaN, this method put the conduction edge about 3 eV too low for MgO, and 1.5 eV too high for an oxide of Al and Ti, so it gives no barrier for electrons for insulators like those.", "against_photoemission": "This very pair wasn't compared. In the check's MgO on GaN, the insulator's conduction edge over the channel's valence edge is 2.91 eV below one group's measured value, and the barrier for holes is 1.12 eV above one group's measured value. This design may miss by another amount.", "quench_ps": 13.8, "partly_crystallised": false, "strongest_bragg_peak_of_the_cations": 0.302, "barriers_ev": {"electrons": null, "holes": 0.379}, "r2scan_gap_at_one_k_point_ev": 1.757, "largest_force_left_ev_angstrom": 0.51, "structure_from_learned_potential": {"lattice_angstrom": [[9.567, 5.524, 0.0], [-9.567, 5.524, 0.0], [0.0, 0.0, 46.202]], "sites_fractional": [["Ga", 0.0037, 0.4949, 0.6093], ["Ga", 0.1683, 0.8268, 0.6075], ["Ga", 0.0085, 0.9982, 0.6076], ["Ga", 0.1693, 0.3316, 0.6122], ["Ga", 0.3335, 0.6654, 0.5976], ["Ga", 0.3357, 0.1675, 0.6082], ["Ga", 0.5043, 0.499, 0.5995], ["Ga", 0.6654, 0.829, 0.6082], ["Ga", 0.4999, 0.0029, 0.5991], ["Ga", 0.678, 0.3388, 0.6075], ["Ga", 0.8373, 0.6664, 0.608], ["Ga", 0.838, 0.1638, 0.6086], ["N", 0.1656, 0.6606, 0.5917], ["N", 0.3318, 0.9989, 0.5925], ["N", 0.1723, 0.1711, 0.594], ["N", 0.3357, 0.4982, 0.5935], ["N", 0.5014, 0.8349, 0.5924], ["N", 0.5059, 0.333, 0.5931], ["N", 0.6693, 0.6667, 0.5923], ["N", 0.8343, 0.9946, 0.5945], ["N", 0.6711, 0.1664, 0.5934], ["N", 0.8423, 0.5028, 0.5931], ["N", 0.0044, 0.8299, 0.5931], ["N", 0.0037, 0.3292, 0.5942], ["Ga", 0.1629, 0.6656, 0.5497], ["Ga", 0.3305, 0.9996, 0.5501], ["Ga", 0.1669, 0.1676, 0.5519], ["Ga", 0.3312, 0.4963, 0.5495], ["Ga", 0.5024, 0.8343, 0.549], ["Ga", 0.5006, 0.3308, 0.5503], ["Ga", 0.6694, 0.6685, 0.55], ["Ga", 0.8347, 0.0002, 0.5519], ["Ga", 0.6702, 0.1691, 0.5503], ["Ga", 0.8354, 0.5013, 0.5514], ["Ga", 0.0002, 0.833, 0.5512], ["Ga", 0.001, 0.3333, 0.5521], ["N", 0.0, 0.5, 0.5372], ["N", 0.1667, 0.8333, 0.5372], ["N", 0.0, 0.0, 0.5372], ["N", 0.1667, 0.3333, 0.5372], ["N", 0.3333, 0.6667, 0.5372], ["N", 0.3333, 0.1667, 0.5372], ["N", 0.5, 0.5, 0.5372], ["N", 0.6667, 0.8333, 0.5372], ["N", 0.5, 0.0, 0.5372], ["N", 0.6667, 0.3333, 0.5372], ["N", 0.8333, 0.6667, 0.5372], ["N", 0.8333, 0.1667, 0.5372], ["Ga", 0.0, 0.5, 0.4948], ["Ga", 0.1667, 0.8333, 0.4948], ["Ga", 0.0, 0.0, 0.4948], ["Ga", 0.1667, 0.3333, 0.4948], ["Ga", 0.3333, 0.6667, 0.4948], ["Ga", 0.3333, 0.1667, 0.4948], ["Ga", 0.5, 0.5, 0.4948], ["Ga", 0.6667, 0.8333, 0.4948], ["Ga", 0.5, 0.0, 0.4948], ["Ga", 0.6667, 0.3333, 0.4948], ["Ga", 0.8333, 0.6667, 0.4948], ["Ga", 0.8333, 0.1667, 0.4948], ["N", 0.1667, 0.6667, 0.481], ["N", 0.3333, 1.0, 0.481], ["N", 0.1667, 0.1667, 0.481], ["N", 0.3333, 0.5, 0.481], ["N", 0.5, 0.8333, 0.481], ["N", 0.5, 0.3333, 0.481], ["N", 0.6667, 0.6667, 0.481], ["N", 0.8333, 1.0, 0.481], ["N", 0.6667, 0.1667, 0.481], ["N", 0.8333, 0.5, 0.481], ["N", 0.0, 0.8333, 0.481], ["N", 1.0, 0.3333, 0.481], ["Ga", 0.1667, 0.6667, 0.4386], ["Ga", 0.3333, 1.0, 0.4386], ["Ga", 0.1667, 0.1667, 0.4386], ["Ga", 0.3333, 0.5, 0.4386], ["Ga", 0.5, 0.8333, 0.4386], ["Ga", 0.5, 0.3333, 0.4386], ["Ga", 0.6667, 0.6667, 0.4386], ["Ga", 0.8333, 1.0, 0.4386], ["Ga", 0.6667, 0.1667, 0.4386], ["Ga", 0.8333, 0.5, 0.4386], ["Ga", 0.0, 0.8333, 0.4386], ["Ga", 1.0, 0.3333, 0.4386], ["N", 0.0, 0.5, 0.4248], ["N", 0.1667, 0.8333, 0.4248], ["N", 0.0, 0.0, 0.4248], ["N", 0.1667, 0.3333, 0.4248], ["N", 0.3333, 0.6667, 0.4248], ["N", 0.3333, 0.1667, 0.4248], ["N", 0.5, 0.5, 0.4248], ["N", 0.6667, 0.8333, 0.4248], ["N", 0.5, 0.0, 0.4248], ["N", 0.6667, 0.3333, 0.4248], ["N", 0.8333, 0.6667, 0.4248], ["N", 0.8333, 0.1667, 0.4248], ["Ga", 0.0, 0.5, 0.3824], ["Ga", 0.1667, 0.8333, 0.3824], ["Ga", 0.0, 0.0, 0.3824], ["Ga", 0.1667, 0.3333, 0.3824], ["Ga", 0.3333, 0.6667, 0.3824], ["Ga", 0.3333, 0.1667, 0.3824], ["Ga", 0.5, 0.5, 0.3824], ["Ga", 0.6667, 0.8333, 0.3824], ["Ga", 0.5, 0.0, 0.3824], ["Ga", 0.6667, 0.3333, 0.3824], ["Ga", 0.8333, 0.6667, 0.3824], ["Ga", 0.8333, 0.1667, 0.3824], ["N", 0.1667, 0.6667, 0.3686], ["N", 0.3333, 1.0, 0.3686], ["N", 0.1667, 0.1667, 0.3686], ["N", 0.3333, 0.5, 0.3686], ["N", 0.5, 0.8333, 0.3686], ["N", 0.5, 0.3333, 0.3686], ["N", 0.6667, 0.6667, 0.3686], ["N", 0.8333, 1.0, 0.3686], ["N", 0.6667, 0.1667, 0.3686], ["N", 0.8333, 0.5, 0.3686], ["N", 0.0, 0.8333, 0.3686], ["N", 1.0, 0.3333, 0.3686], ["H", 0.3333, 1.0, 0.3465], ["H", 0.1667, 0.1667, 0.3465], ["H", 0.3333, 0.5, 0.3465], ["H", 0.5, 0.8333, 0.3465], ["H", 0.6667, 0.6667, 0.3465], ["H", 0.6667, 0.1667, 0.3465], ["H", 0.8333, 0.5, 0.3465], ["H", 0.0, 0.8333, 0.3465], ["H", 1.0, 0.3333, 0.3465], ["Ga", 0.0008, 0.4995, 0.9995], ["Ga", 0.1676, 0.836, 0.9983], ["Ga", 0.0052, 0.999, 0.9988], ["Ga", 0.1567, 0.3242, 0.0], ["Ga", 0.3334, 0.6673, 0.0072], ["Ga", 0.3379, 0.169, 0.9999], ["Ga", 0.5056, 0.5027, 0.002], ["Ga", 0.6675, 0.8322, 0.9976], ["Ga", 0.4989, 0.0002, 0.9994], ["Ga", 0.6696, 0.3342, 0.0027], ["Ga", 0.8366, 0.6691, 0.0028], ["Ga", 0.8315, 0.1653, 0.0004], ["N", 0.1666, 0.668, 0.0135], ["N", 0.3334, 0.0, 0.0137], ["N", 0.169, 0.1664, 0.0138], ["N", 0.3298, 0.4964, 0.0126], ["N", 0.502, 0.8338, 0.0134], ["N", 0.5016, 0.3349, 0.015], ["N", 0.6683, 0.6703, 0.0148], ["N", 0.8351, 0.9981, 0.0124], ["N", 0.6651, 0.1636, 0.0146], ["N", 0.8375, 0.5013, 0.015], ["N", 0.0045, 0.8357, 0.0146], ["N", 0.9979, 0.3328, 0.0143], ["Ga", 0.1645, 0.6671, 0.0568], ["Ga", 0.3332, 0.9998, 0.0559], ["Ga", 0.1669, 0.1657, 0.0561], ["Ga", 0.3325, 0.4976, 0.0568], ["Ga", 0.5028, 0.8356, 0.0567], ["Ga", 0.4999, 0.3327, 0.0569], ["Ga", 0.6673, 0.6679, 0.0567], ["Ga", 0.8341, 0.9995, 0.0554], ["Ga", 0.6667, 0.166, 0.0566], ["Ga", 0.8339, 0.5, 0.0569], ["Ga", 0.0013, 0.8345, 0.0564], ["Ga", 0.9994, 0.3331, 0.0564], ["N", 0.0, 0.5, 0.0701], ["N", 0.1667, 0.8333, 0.0701], ["N", 0.0, 0.0, 0.0701], ["N", 0.1667, 0.3333, 0.0701], ["N", 0.3333, 0.6667, 0.0701], ["N", 0.3333, 0.1667, 0.0701], ["N", 0.5, 0.5, 0.0701], ["N", 0.6667, 0.8333, 0.0701], ["N", 0.5, 0.0, 0.0701], ["N", 0.6667, 0.3333, 0.0701], ["N", 0.8333, 0.6667, 0.0701], ["N", 0.8333, 0.1667, 0.0701], ["Ga", 0.0, 0.5, 0.1124], ["Ga", 0.1667, 0.8333, 0.1124], ["Ga", 0.0, 0.0, 0.1124], ["Ga", 0.1667, 0.3333, 0.1124], ["Ga", 0.3333, 0.6667, 0.1124], ["Ga", 0.3333, 0.1667, 0.1124], ["Ga", 0.5, 0.5, 0.1124], ["Ga", 0.6667, 0.8333, 0.1124], ["Ga", 0.5, 0.0, 0.1124], ["Ga", 0.6667, 0.3333, 0.1124], ["Ga", 0.8333, 0.6667, 0.1124], ["Ga", 0.8333, 0.1667, 0.1124], ["N", 0.1667, 0.6667, 0.1263], ["N", 0.3333, 1.0, 0.1263], ["N", 0.1667, 0.1667, 0.1263], ["N", 0.3333, 0.5, 0.1263], ["N", 0.5, 0.8333, 0.1263], ["N", 0.5, 0.3333, 0.1263], ["N", 0.6667, 0.6667, 0.1263], ["N", 0.8333, 1.0, 0.1263], ["N", 0.6667, 0.1667, 0.1263], ["N", 0.8333, 0.5, 0.1263], ["N", 0.0, 0.8333, 0.1263], ["N", 1.0, 0.3333, 0.1263], ["Ga", 0.1667, 0.6667, 0.1686], ["Ga", 0.3333, 1.0, 0.1686], ["Ga", 0.1667, 0.1667, 0.1686], ["Ga", 0.3333, 0.5, 0.1686], ["Ga", 0.5, 0.8333, 0.1686], ["Ga", 0.5, 0.3333, 0.1686], ["Ga", 0.6667, 0.6667, 0.1686], ["Ga", 0.8333, 1.0, 0.1686], ["Ga", 0.6667, 0.1667, 0.1686], ["Ga", 0.8333, 0.5, 0.1686], ["Ga", 0.0, 0.8333, 0.1686], ["Ga", 1.0, 0.3333, 0.1686], ["N", 0.0, 0.5, 0.1825], ["N", 0.1667, 0.8333, 0.1825], ["N", 0.0, 0.0, 0.1825], ["N", 0.1667, 0.3333, 0.1825], ["N", 0.3333, 0.6667, 0.1825], ["N", 0.3333, 0.1667, 0.1825], ["N", 0.5, 0.5, 0.1825], ["N", 0.6667, 0.8333, 0.1825], ["N", 0.5, 0.0, 0.1825], ["N", 0.6667, 0.3333, 0.1825], ["N", 0.8333, 0.6667, 0.1825], ["N", 0.8333, 0.1667, 0.1825], ["Ga", 0.0, 0.5, 0.2249], ["Ga", 0.1667, 0.8333, 0.2249], ["Ga", 0.0, 0.0, 0.2249], ["Ga", 0.1667, 0.3333, 0.2249], ["Ga", 0.3333, 0.6667, 0.2249], ["Ga", 0.3333, 0.1667, 0.2249], ["Ga", 0.5, 0.5, 0.2249], ["Ga", 0.6667, 0.8333, 0.2249], ["Ga", 0.5, 0.0, 0.2249], ["Ga", 0.6667, 0.3333, 0.2249], ["Ga", 0.8333, 0.6667, 0.2249], ["Ga", 0.8333, 0.1667, 0.2249], ["N", 0.1667, 0.6667, 0.2387], ["N", 0.3333, 1.0, 0.2387], ["N", 0.1667, 0.1667, 0.2387], ["N", 0.3333, 0.5, 0.2387], ["N", 0.5, 0.8333, 0.2387], ["N", 0.5, 0.3333, 0.2387], ["N", 0.6667, 0.6667, 0.2387], ["N", 0.8333, 1.0, 0.2387], ["N", 0.6667, 0.1667, 0.2387], ["N", 0.8333, 0.5, 0.2387], ["N", 0.0, 0.8333, 0.2387], ["N", 1.0, 0.3333, 0.2387], ["H", 0.3333, 1.0, 0.2608], ["H", 0.1667, 0.1667, 0.2608], ["H", 0.3333, 0.5, 0.2608], ["H", 0.5, 0.8333, 0.2608], ["H", 0.6667, 0.6667, 0.2608], ["H", 0.6667, 0.1667, 0.2608], ["H", 0.8333, 0.5, 0.2608], ["H", 0.0, 0.8333, 0.2608], ["H", 1.0, 0.3333, 0.2608], ["O", 0.1007, 0.5202, 0.8849], ["O", 0.7002, 0.3477, 0.6459], ["O", 0.4818, 0.6272, 0.8781], ["O", 0.2719, 0.6676, 0.8371], ["O", 0.2033, 0.4156, 0.7423], ["Mg", 0.6227, 0.8015, 0.7796], ["O", 0.5478, 0.8222, 0.8161], ["O", 0.3018, 0.6186, 0.9346], ["O", 0.7008, 0.9948, 0.7071], ["Mg", 0.9845, 0.3392, 0.9392], ["Mg", 0.3291, 0.004, 0.9368], ["Mg", 0.3581, 0.6164, 0.7469], ["O", 0.8272, 0.1733, 0.9607], ["Mg", 0.225, 0.2225, 0.8828], ["Mg", 0.7593, 0.3454, 0.7297], ["O", 0.1894, 0.3625, 0.6507], ["Mg", 0.1036, 0.4911, 0.8433], ["La", 0.7523, 0.3091, 0.8021], ["La", 0.2225, 0.3301, 0.7933], ["Mg", 0.8329, 0.5109, 0.9451], ["O", 0.9556, 0.5206, 0.8259], ["Mg", 0.6853, 0.6637, 0.9419], ["O", 0.674, 0.3423, 0.9631], ["O", 0.3537, 0.1826, 0.9598], ["O", 0.0172, 0.1718, 0.6992], ["O", 0.7492, 0.5089, 0.7177], ["O", 0.4159, 0.2912, 0.8666], ["La", 0.846, 0.7164, 0.7459], ["O", 0.82, 0.2977, 0.9126], ["Mg", 0.0563, 0.454, 0.7313], ["O", 0.571, 0.6414, 0.7543], ["O", 0.9577, 0.7886, 0.8444], ["O", 0.2213, 0.1375, 0.8139], ["O", 0.1381, 0.6226, 0.7088], ["Mg", 0.0093, 0.3143, 0.6692], ["Mg", 0.5484, 0.0293, 0.7126], ["O", 0.9146, 0.4068, 0.7613], ["Mg", 0.3255, 0.4698, 0.9486], ["O", 0.4542, 0.5028, 0.8117], ["O", 0.6558, 0.8208, 0.9576], ["Mg", 0.5091, 0.4648, 0.8894], ["O", 0.5031, 0.4538, 0.6779], ["La", 0.8747, 0.1196, 0.7474], ["O", 0.3619, 0.9559, 0.7864], ["Mg", 0.5473, 0.0148, 0.7733], ["La", 0.8515, 0.477, 0.8819], ["La", 0.2235, 0.8336, 0.742], ["O", 0.5333, 0.2752, 0.8052], ["Mg", 0.9934, 0.8155, 0.9387], ["O", 0.0533, 0.1412, 0.7711], ["O", 0.3667, 0.1658, 0.6461], ["Mg", 0.5555, 0.4781, 0.7776], ["Mg", 0.9511, 0.1798, 0.858], ["O", 0.8378, 0.1613, 0.6482], ["O", 0.6971, 0.5355, 0.853], ["O", 0.8338, 0.8097, 0.9139], ["Mg", 0.638, 0.6418, 0.6649], ["Mg", 0.7392, 0.2326, 0.6723], ["O", 0.3225, 0.3808, 0.9117], ["O", 0.8951, 0.3489, 0.7002], ["O", 0.3494, 0.9872, 0.8496], ["O", 0.5066, 0.5098, 0.962], ["La", 0.3012, 0.6863, 0.6746], ["O", 0.3644, 0.8925, 0.6984], ["O", 0.8112, 0.6661, 0.6464], ["Mg", 0.4, 0.1177, 0.8816], ["La", 0.7614, 0.7853, 0.8683], ["Mg", 0.3489, 0.7863, 0.8034], ["La", 0.9241, 0.5898, 0.6806], ["Mg", 0.3687, 0.0928, 0.8145], ["O", 0.774, 0.198, 0.849], ["O", 0.1996, 0.805, 0.6449], ["O", 0.2849, 0.1085, 0.7168], ["O", 0.1687, 0.8339, 0.9586], ["O", 0.03, 0.8033, 0.7091], ["O", 0.5809, 0.2058, 0.6954], ["Mg", 0.4392, 0.6429, 0.8372], ["Mg", 0.1912, 0.1716, 0.9389], ["O", 0.1044, 0.3231, 0.8352], ["O", 0.4217, 0.6308, 0.7058], ["O", 0.2345, 0.0727, 0.9066], ["O", 0.6215, 0.7934, 0.6459], ["O", 0.4512, 0.3701, 0.743], ["Mg", 0.6627, 0.1828, 0.9434], ["Mg", 0.6907, 0.138, 0.8865], ["O", 0.033, 0.1749, 0.8965], ["O", 0.003, 0.5041, 0.9594], ["O", 0.0333, 0.9937, 0.646], ["O", 0.1427, 0.3129, 0.9595], ["La", 0.4896, 0.8428, 0.9224], ["O", 0.502, 0.8447, 0.7521], ["Mg", 0.5968, 0.7943, 0.721], ["O", 0.0362, 0.7659, 0.777], ["La", 0.2075, 0.9788, 0.676], ["O", 0.0291, 0.0009, 0.9586], ["O", 0.2253, 0.6493, 0.7724], ["O", 0.7294, 0.0924, 0.7903], ["La", 0.0112, 0.9616, 0.8042], ["O", 0.6906, 0.9613, 0.892], ["O", 0.8148, 0.8956, 0.7658], ["La", 0.8634, 0.0215, 0.9293], ["Mg", 0.5213, 0.3954, 0.8338], ["Mg", 0.5306, 0.3027, 0.6671], ["O", 0.2902, 0.8362, 0.9085], ["Mg", 0.2798, 0.5301, 0.8952], ["La", 0.2623, 0.3115, 0.7059], ["Mg", 0.5711, 0.533, 0.7174], ["O", 0.6589, 0.4911, 0.9165], ["O", 0.6096, 0.1716, 0.7482], ["O", 0.4985, 0.0019, 0.9598], ["La", 0.8479, 0.9613, 0.6754], ["Mg", 0.7041, 0.0094, 0.8284], ["Mg", 0.8459, 0.6191, 0.8224], ["Mg", 0.4698, 0.2134, 0.7327], ["La", 0.1713, 0.7919, 0.8664], ["O", 0.721, 0.7405, 0.7014], ["Mg", 0.5209, 0.3533, 0.9449], ["Mg", 0.1482, 0.6688, 0.9335], ["O", 0.5326, 0.1163, 0.9087], ["Mg", 0.0316, 0.5849, 0.7853], ["O", 0.8638, 0.9901, 0.8392], ["O", 0.7527, 0.5438, 0.7862], ["O", 0.0277, 0.4959, 0.6481], ["O", 0.9763, 0.6524, 0.9133], ["O", 0.8404, 0.6722, 0.9635]]}, "structure_after_r2scan": {"lattice_angstrom": [[9.567, 5.524, 0.0], [-9.567, 5.524, 0.0], [0.0, 0.0, 46.202]], "sites_fractional": [["Ga", 0.0014, 0.4958, 0.6096], ["Ga", 0.1661, 0.8271, 0.6078], ["Ga", 0.0042, 0.9992, 0.6088], ["Ga", 0.1642, 0.3307, 0.6136], ["Ga", 0.3322, 0.6662, 0.5992], ["Ga", 0.3324, 0.1684, 0.6076], ["Ga", 0.502, 0.4995, 0.6018], ["Ga", 0.6649, 0.8321, 0.6082], ["Ga", 0.4981, 0.0033, 0.5999], ["Ga", 0.675, 0.3412, 0.6069], ["Ga", 0.8351, 0.6684, 0.6081], ["Ga", 0.8343, 0.1647, 0.6092], ["N", 0.1647, 0.6616, 0.592], ["N", 0.3301, 0.9994, 0.5926], ["N", 0.168, 0.1713, 0.5942], ["N", 0.3327, 0.4977, 0.5943], ["N", 0.4995, 0.8356, 0.5923], ["N", 0.5027, 0.334, 0.5928], ["N", 0.666, 0.6674, 0.5925], ["N", 0.8328, 0.9975, 0.5944], ["N", 0.6683, 0.168, 0.5934], ["N", 0.8408, 0.505, 0.593], ["N", 0.003, 0.8327, 0.5934], ["N", 0.0007, 0.3296, 0.5945], ["Ga", 0.1632, 0.6656, 0.5503], ["Ga", 0.3305, 0.9997, 0.5504], ["Ga", 0.1659, 0.1677, 0.5523], ["Ga", 0.3312, 0.4964, 0.5504], ["Ga", 0.5019, 0.8341, 0.5494], ["Ga", 0.5004, 0.332, 0.5506], ["Ga", 0.6685, 0.6678, 0.5506], ["Ga", 0.8345, 0.0006, 0.5522], ["Ga", 0.6698, 0.1691, 0.5507], ["Ga", 0.8356, 0.5018, 0.5516], ["Ga", 1.0, 0.8336, 0.5517], ["Ga", 0.0007, 0.3331, 0.5526], ["N", 0.0, 0.5, 0.5372], ["N", 0.1667, 0.8333, 0.5372], ["N", 0.0, 0.0, 0.5372], ["N", 0.1667, 0.3333, 0.5372], ["N", 0.3333, 0.6667, 0.5372], ["N", 0.3333, 0.1667, 0.5372], ["N", 0.5, 0.5, 0.5372], ["N", 0.6667, 0.8333, 0.5372], ["N", 0.5, 0.0, 0.5372], ["N", 0.6667, 0.3333, 0.5372], ["N", 0.8333, 0.6667, 0.5372], ["N", 0.8333, 0.1667, 0.5372], ["Ga", 0.0, 0.5, 0.4948], ["Ga", 0.1667, 0.8333, 0.4948], ["Ga", 0.0, 0.0, 0.4948], ["Ga", 0.1667, 0.3333, 0.4948], ["Ga", 0.3333, 0.6667, 0.4948], ["Ga", 0.3333, 0.1667, 0.4948], ["Ga", 0.5, 0.5, 0.4948], ["Ga", 0.6667, 0.8333, 0.4948], ["Ga", 0.5, 0.0, 0.4948], ["Ga", 0.6667, 0.3333, 0.4948], ["Ga", 0.8333, 0.6667, 0.4948], ["Ga", 0.8333, 0.1667, 0.4948], ["N", 0.1667, 0.6667, 0.481], ["N", 0.3333, 1.0, 0.481], ["N", 0.1667, 0.1667, 0.481], ["N", 0.3333, 0.5, 0.481], ["N", 0.5, 0.8333, 0.481], ["N", 0.5, 0.3333, 0.481], ["N", 0.6667, 0.6667, 0.481], ["N", 0.8333, 1.0, 0.481], ["N", 0.6667, 0.1667, 0.481], ["N", 0.8333, 0.5, 0.481], ["N", 0.0, 0.8333, 0.481], ["N", 1.0, 0.3333, 0.481], ["Ga", 0.1667, 0.6667, 0.4386], ["Ga", 0.3333, 1.0, 0.4386], ["Ga", 0.1667, 0.1667, 0.4386], ["Ga", 0.3333, 0.5, 0.4386], ["Ga", 0.5, 0.8333, 0.4386], ["Ga", 0.5, 0.3333, 0.4386], ["Ga", 0.6667, 0.6667, 0.4386], ["Ga", 0.8333, 1.0, 0.4386], ["Ga", 0.6667, 0.1667, 0.4386], ["Ga", 0.8333, 0.5, 0.4386], ["Ga", 0.0, 0.8333, 0.4386], ["Ga", 1.0, 0.3333, 0.4386], ["N", 0.0, 0.5, 0.4248], ["N", 0.1667, 0.8333, 0.4248], ["N", 0.0, 0.0, 0.4248], ["N", 0.1667, 0.3333, 0.4248], ["N", 0.3333, 0.6667, 0.4248], ["N", 0.3333, 0.1667, 0.4248], ["N", 0.5, 0.5, 0.4248], ["N", 0.6667, 0.8333, 0.4248], ["N", 0.5, 0.0, 0.4248], ["N", 0.6667, 0.3333, 0.4248], ["N", 0.8333, 0.6667, 0.4248], ["N", 0.8333, 0.1667, 0.4248], ["Ga", 0.0, 0.5, 0.3824], ["Ga", 0.1667, 0.8333, 0.3824], ["Ga", 0.0, 0.0, 0.3824], ["Ga", 0.1667, 0.3333, 0.3824], ["Ga", 0.3333, 0.6667, 0.3824], ["Ga", 0.3333, 0.1667, 0.3824], ["Ga", 0.5, 0.5, 0.3824], ["Ga", 0.6667, 0.8333, 0.3824], ["Ga", 0.5, 0.0, 0.3824], ["Ga", 0.6667, 0.3333, 0.3824], ["Ga", 0.8333, 0.6667, 0.3824], ["Ga", 0.8333, 0.1667, 0.3824], ["N", 0.1667, 0.6667, 0.3686], ["N", 0.3333, 1.0, 0.3686], ["N", 0.1667, 0.1667, 0.3686], ["N", 0.3333, 0.5, 0.3686], ["N", 0.5, 0.8333, 0.3686], ["N", 0.5, 0.3333, 0.3686], ["N", 0.6667, 0.6667, 0.3686], ["N", 0.8333, 1.0, 0.3686], ["N", 0.6667, 0.1667, 0.3686], ["N", 0.8333, 0.5, 0.3686], ["N", 0.0, 0.8333, 0.3686], ["N", 1.0, 0.3333, 0.3686], ["H", 0.3333, 1.0, 0.3465], ["H", 0.1667, 0.1667, 0.3465], ["H", 0.3333, 0.5, 0.3465], ["H", 0.5, 0.8333, 0.3465], ["H", 0.6667, 0.6667, 0.3465], ["H", 0.6667, 0.1667, 0.3465], ["H", 0.8333, 0.5, 0.3465], ["H", 0.0, 0.8333, 0.3465], ["H", 1.0, 0.3333, 0.3465], ["Ga", 0.9983, 0.4993, 0.9987], ["Ga", 0.1648, 0.8368, 0.9978], ["Ga", 0.0026, 0.9999, 0.9986], ["Ga", 0.155, 0.3252, 0.0005], ["Ga", 0.3306, 0.6672, 0.0061], ["Ga", 0.3332, 0.1692, 0.9989], ["Ga", 0.5029, 0.5008, 0.001], ["Ga", 0.6633, 0.8306, 0.9982], ["Ga", 0.4963, 0.0014, 0.9985], ["Ga", 0.6655, 0.3356, 0.0026], ["Ga", 0.8334, 0.6681, 0.0023], ["Ga", 0.8293, 0.1678, 0.0004], ["N", 0.1643, 0.6685, 0.0133], ["N", 0.3312, 0.001, 0.0132], ["N", 0.1659, 0.1659, 0.0141], ["N", 0.329, 0.4978, 0.013], ["N", 0.4987, 0.8348, 0.0134], ["N", 0.4969, 0.3335, 0.015], ["N", 0.6649, 0.6686, 0.0148], ["N", 0.8321, 0.9989, 0.0123], ["N", 0.662, 0.1646, 0.0145], ["N", 0.8355, 0.5014, 0.015], ["N", 0.0013, 0.8356, 0.0143], ["N", 0.9957, 0.3339, 0.0146], ["Ga", 0.1643, 0.6672, 0.0562], ["Ga", 0.333, 0.0003, 0.0553], ["Ga", 0.1667, 0.1658, 0.0558], ["Ga", 0.3327, 0.4982, 0.0564], ["Ga", 0.5019, 0.8356, 0.0563], ["Ga", 0.499, 0.3326, 0.0565], ["Ga", 0.6667, 0.6674, 0.0563], ["Ga", 0.8338, 0.9998, 0.0551], ["Ga", 0.666, 0.1661, 0.0562], ["Ga", 0.834, 0.5002, 0.0564], ["Ga", 0.0009, 0.8345, 0.0559], ["Ga", 0.9991, 0.3336, 0.0562], ["N", 0.0, 0.5, 0.0701], ["N", 0.1667, 0.8333, 0.0701], ["N", 0.0, 0.0, 0.0701], ["N", 0.1667, 0.3333, 0.0701], ["N", 0.3333, 0.6667, 0.0701], ["N", 0.3333, 0.1667, 0.0701], ["N", 0.5, 0.5, 0.0701], ["N", 0.6667, 0.8333, 0.0701], ["N", 0.5, 0.0, 0.0701], ["N", 0.6667, 0.3333, 0.0701], ["N", 0.8333, 0.6667, 0.0701], ["N", 0.8333, 0.1667, 0.0701], ["Ga", 0.0, 0.5, 0.1124], ["Ga", 0.1667, 0.8333, 0.1124], ["Ga", 0.0, 0.0, 0.1124], ["Ga", 0.1667, 0.3333, 0.1124], ["Ga", 0.3333, 0.6667, 0.1124], ["Ga", 0.3333, 0.1667, 0.1124], ["Ga", 0.5, 0.5, 0.1124], ["Ga", 0.6667, 0.8333, 0.1124], ["Ga", 0.5, 0.0, 0.1124], ["Ga", 0.6667, 0.3333, 0.1124], ["Ga", 0.8333, 0.6667, 0.1124], ["Ga", 0.8333, 0.1667, 0.1124], ["N", 0.1667, 0.6667, 0.1263], ["N", 0.3333, 1.0, 0.1263], ["N", 0.1667, 0.1667, 0.1263], ["N", 0.3333, 0.5, 0.1263], ["N", 0.5, 0.8333, 0.1263], ["N", 0.5, 0.3333, 0.1263], ["N", 0.6667, 0.6667, 0.1263], ["N", 0.8333, 1.0, 0.1263], ["N", 0.6667, 0.1667, 0.1263], ["N", 0.8333, 0.5, 0.1263], ["N", 0.0, 0.8333, 0.1263], ["N", 1.0, 0.3333, 0.1263], ["Ga", 0.1667, 0.6667, 0.1686], ["Ga", 0.3333, 1.0, 0.1686], ["Ga", 0.1667, 0.1667, 0.1686], ["Ga", 0.3333, 0.5, 0.1686], ["Ga", 0.5, 0.8333, 0.1686], ["Ga", 0.5, 0.3333, 0.1686], ["Ga", 0.6667, 0.6667, 0.1686], ["Ga", 0.8333, 1.0, 0.1686], ["Ga", 0.6667, 0.1667, 0.1686], ["Ga", 0.8333, 0.5, 0.1686], ["Ga", 0.0, 0.8333, 0.1686], ["Ga", 1.0, 0.3333, 0.1686], ["N", 0.0, 0.5, 0.1825], ["N", 0.1667, 0.8333, 0.1825], ["N", 0.0, 0.0, 0.1825], ["N", 0.1667, 0.3333, 0.1825], ["N", 0.3333, 0.6667, 0.1825], ["N", 0.3333, 0.1667, 0.1825], ["N", 0.5, 0.5, 0.1825], ["N", 0.6667, 0.8333, 0.1825], ["N", 0.5, 0.0, 0.1825], ["N", 0.6667, 0.3333, 0.1825], ["N", 0.8333, 0.6667, 0.1825], ["N", 0.8333, 0.1667, 0.1825], ["Ga", 0.0, 0.5, 0.2249], ["Ga", 0.1667, 0.8333, 0.2249], ["Ga", 0.0, 0.0, 0.2249], ["Ga", 0.1667, 0.3333, 0.2249], ["Ga", 0.3333, 0.6667, 0.2249], ["Ga", 0.3333, 0.1667, 0.2249], ["Ga", 0.5, 0.5, 0.2249], ["Ga", 0.6667, 0.8333, 0.2249], ["Ga", 0.5, 0.0, 0.2249], ["Ga", 0.6667, 0.3333, 0.2249], ["Ga", 0.8333, 0.6667, 0.2249], ["Ga", 0.8333, 0.1667, 0.2249], ["N", 0.1667, 0.6667, 0.2387], ["N", 0.3333, 1.0, 0.2387], ["N", 0.1667, 0.1667, 0.2387], ["N", 0.3333, 0.5, 0.2387], ["N", 0.5, 0.8333, 0.2387], ["N", 0.5, 0.3333, 0.2387], ["N", 0.6667, 0.6667, 0.2387], ["N", 0.8333, 1.0, 0.2387], ["N", 0.6667, 0.1667, 0.2387], ["N", 0.8333, 0.5, 0.2387], ["N", 0.0, 0.8333, 0.2387], ["N", 1.0, 0.3333, 0.2387], ["H", 0.3333, 1.0, 0.2608], ["H", 0.1667, 0.1667, 0.2608], ["H", 0.3333, 0.5, 0.2608], ["H", 0.5, 0.8333, 0.2608], ["H", 0.6667, 0.6667, 0.2608], ["H", 0.6667, 0.1667, 0.2608], ["H", 0.8333, 0.5, 0.2608], ["H", 0.0, 0.8333, 0.2608], ["H", 1.0, 0.3333, 0.2608], ["O", 0.1062, 0.56, 0.8838], ["O", 0.6898, 0.3588, 0.6452], ["O", 0.4656, 0.6386, 0.8804], ["O", 0.2725, 0.6825, 0.8323], ["O", 0.1956, 0.4088, 0.7464], ["Mg", 0.6078, 0.767, 0.7866], ["O", 0.6026, 0.8261, 0.8263], ["O", 0.2872, 0.6157, 0.9355], ["O", 0.6793, 0.9842, 0.7128], ["Mg", 0.9811, 0.3363, 0.9368], ["Mg", 0.3249, 0.0134, 0.9355], ["Mg", 0.3471, 0.6055, 0.7506], ["O", 0.8212, 0.1788, 0.9609], ["Mg", 0.2038, 0.2464, 0.8799], ["Mg", 0.7465, 0.3462, 0.7299], ["O", 0.1747, 0.358, 0.6522], ["Mg", 0.1035, 0.5123, 0.8434], ["La", 0.7332, 0.3127, 0.8044], ["La", 0.2122, 0.3308, 0.8004], ["Mg", 0.8279, 0.5052, 0.944], ["O", 0.9457, 0.5256, 0.8255], ["Mg", 0.6762, 0.6576, 0.9412], ["O", 0.6653, 0.3461, 0.9635], ["O", 0.3398, 0.1811, 0.959], ["O", 0.9996, 0.1741, 0.7022], ["O", 0.7367, 0.5097, 0.7175], ["O", 0.3977, 0.3144, 0.8634], ["La", 0.8299, 0.7229, 0.7452], ["O", 0.809, 0.3226, 0.9136], ["Mg", 0.0635, 0.4748, 0.7383], ["O", 0.5754, 0.6352, 0.7538], ["O", 0.9531, 0.7979, 0.845], ["O", 0.2082, 0.1344, 0.8133], ["O", 0.1167, 0.6159, 0.7082], ["Mg", 0.9948, 0.317, 0.6708], ["Mg", 0.5382, 0.0343, 0.7097], ["O", 0.8914, 0.3918, 0.762], ["Mg", 0.3201, 0.4705, 0.9484], ["O", 0.4517, 0.5293, 0.8085], ["O", 0.6436, 0.8141, 0.9586], ["Mg", 0.4951, 0.476, 0.8893], ["O", 0.4943, 0.4671, 0.6745], ["La", 0.855, 0.1309, 0.7504], ["O", 0.3449, 0.9575, 0.7846], ["Mg", 0.5313, 0.0047, 0.7729], ["La", 0.8451, 0.5002, 0.8813], ["La", 0.1972, 0.8434, 0.741], ["O", 0.5142, 0.2945, 0.8024], ["Mg", 0.9831, 0.8181, 0.9387], ["O", 0.0175, 0.1639, 0.7811], ["O", 0.3548, 0.1685, 0.6458], ["Mg", 0.5486, 0.4645, 0.7751], ["Mg", 0.9412, 0.2091, 0.8655], ["O", 0.8225, 0.1621, 0.6488], ["O", 0.6887, 0.5519, 0.851], ["O", 0.8153, 0.8103, 0.9138], ["Mg", 0.6375, 0.6533, 0.6638], ["Mg", 0.7248, 0.2427, 0.6707], ["O", 0.3122, 0.3846, 0.9116], ["O", 0.8711, 0.3467, 0.6992], ["O", 0.3679, 0.0193, 0.8502], ["O", 0.4995, 0.5019, 0.9614], ["La", 0.2876, 0.6807, 0.6767], ["O", 0.3525, 0.8895, 0.7], ["O", 0.808, 0.6722, 0.6462], ["Mg", 0.3852, 0.1474, 0.8806], ["La", 0.7529, 0.7999, 0.8668], ["Mg", 0.3132, 0.7711, 0.7952], ["La", 0.9124, 0.5871, 0.6809], ["Mg", 0.3622, 0.1008, 0.8127], ["O", 0.7701, 0.2214, 0.8514], ["O", 0.193, 0.8063, 0.6455], ["O", 0.2576, 0.092, 0.7193], ["O", 0.1631, 0.8386, 0.9583], ["O", 0.0133, 0.8077, 0.7074], ["O", 0.557, 0.202, 0.6927], ["Mg", 0.4359, 0.6608, 0.8389], ["Mg", 0.1794, 0.1794, 0.9369], ["O", 0.1304, 0.3489, 0.8489], ["O", 0.4061, 0.6311, 0.7098], ["O", 0.2103, 0.0817, 0.9029], ["O", 0.6201, 0.805, 0.6459], ["O", 0.4419, 0.3658, 0.7392], ["Mg", 0.6578, 0.1892, 0.9438], ["Mg", 0.6647, 0.1608, 0.8874], ["O", 0.0196, 0.2148, 0.905], ["O", 0.9991, 0.5031, 0.959], ["O", 0.0186, 0.9982, 0.6473], ["O", 0.1413, 0.3166, 0.961], ["La", 0.4793, 0.8314, 0.9228], ["O", 0.4707, 0.8049, 0.7655], ["Mg", 0.5853, 0.7895, 0.7266], ["O", 0.0182, 0.7779, 0.7775], ["La", 0.1952, 0.9808, 0.6753], ["O", 0.02, 0.0023, 0.9587], ["O", 0.1761, 0.6336, 0.768], ["O", 0.7043, 0.0967, 0.7934], ["La", 0.9886, 0.9671, 0.8059], ["O", 0.675, 0.9923, 0.896], ["O", 0.7966, 0.8962, 0.7683], ["La", 0.8466, 0.0181, 0.9309], ["Mg", 0.5146, 0.4196, 0.8322], ["Mg", 0.5175, 0.3118, 0.6656], ["O", 0.292, 0.8517, 0.9085], ["Mg", 0.2604, 0.5264, 0.895], ["La", 0.2443, 0.3088, 0.7083], ["Mg", 0.5603, 0.5339, 0.7152], ["O", 0.6489, 0.4967, 0.9144], ["O", 0.5914, 0.1594, 0.7461], ["O", 0.4962, 0.0049, 0.9588], ["La", 0.8339, 0.9673, 0.6783], ["Mg", 0.7139, 0.0284, 0.8312], ["Mg", 0.8413, 0.6319, 0.822], ["Mg", 0.4504, 0.2024, 0.7311], ["La", 0.1815, 0.8198, 0.8656], ["O", 0.7054, 0.7444, 0.7012], ["Mg", 0.5128, 0.3394, 0.9402], ["Mg", 0.1394, 0.6733, 0.9317], ["O", 0.5162, 0.1677, 0.9115], ["Mg", 0.9883, 0.5837, 0.7835], ["O", 0.8815, 0.0277, 0.8459], ["O", 0.7555, 0.5438, 0.7853], ["O", 0.0206, 0.4953, 0.6483], ["O", 0.9684, 0.663, 0.9141], ["O", 0.8321, 0.6681, 0.9633]]}, "definitions": "The barrier for holes is the channel's valence edge less the insulator's, and that for electrons is the insulator's conduction edge less the channel's. By our own rule, the glass's valence edge passes over one filled level for every 20 anions, which in oxides usually puts it 0.2 to 0.7 eV under the highest, and with nitrogen can put it further. Its conduction edge passes over up to as many empty levels that are spread over fewer than ten atoms.", "run_times": ["r²SCAN and HSE06 on the channel's crystal (4 atoms): 11 s on 16 vCPUs (Intel Xeon).", "melt, quench and vibrations of the glass with PET-MAD, 6 runs (114 atoms): 1,351 to 1,488 s each on 4 vCPUs (Intel Xeon).", "r²SCAN relaxation of the glass in the DFT code, 6 runs (114 atoms): 117 to 315 s each on 16 vCPUs (AMD EPYC, Intel Xeon).", "levels of the glass in the DFT code, once with HSE06 and twice with dielectric-dependent PBE0, 6 runs (114 atoms): 293 to 577 s each on 16 vCPUs (AMD EPYC, Intel Xeon).", "melt and quench of the insulator on the channel with PET-MAD, 10 runs (293 atoms): 881 to 1,518 s each on 16 vCPUs (AMD EPYC, Intel Xeon).", "r²SCAN relaxation of the stack in the DFT code, 10 runs (383 atoms): 364 to 994 s each on 16 vCPUs (AMD EPYC, Intel Xeon)."]}